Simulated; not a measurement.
{"formula": "La5Y3O12", "space_group": "I2_12_12_1", "property": "electronic permittivity and Born charges", "method": {"name": "HSE06 perturbation theory, with the ions held, on the structure from r²SCAN", "program": "dft", "known_error": "In our tests of HSE06 on 19 crystals without moments, the electronic permittivity was typically 2% from the measured one, and at worst 35% too low."}, "notes": ["The indices and the reflectance, at normal incidence, hold well below the gap and above the vibrations, and the polarisability is by Clausius and Mossotti's relation. A single permittivity is a mean over directions, and the single index and the reflectance follow from the mean electronic permittivity. The principal indices are listed lowest first, and the birefringence is their spread.", "Tensors have x along a and y in the plane of a and b, and a Born tensor is that of the atom at its site's listed position, with a row for each direction of the field. An element's sites are numbered in the structure's order.", "The structure's stability wasn't tested in HSE06.", "The remaining notes are on the crystal's structure and ground state.", "The gap in r²SCAN is typically 20 to 30% too narrow, by our tests."], "structure": {"cell": {"a": 11.066, "b": 11.075, "c": 11.144}, "sites": [["La", "4a", 0.2182, 0, 0.25], ["La", "4a", 0.7222, 0, 0.25], ["La", "4b", 0.25, 0.7813, 0], ["La", "4c", 0, 0.25, 0.2144], ["La", "4c", 0, 0.25, 0.7217], ["Y", "4b", 0.25, 0.2848, 0], ["Y", "8d", 0.0003, 0.0039, 0.9976], ["O", "8d", 0.0932, 0.1317, 0.3735], ["O", "8d", 0.1038, 0.3591, 0.8761], ["O", "8d", 0.126, 0.0945, 0.6355], ["O", "8d", 0.1281, 0.4026, 0.1291], ["O", "8d", 0.1346, 0.3746, 0.5964], ["O", "8d", 0.14, 0.1333, 0.0901]], "relaxed_in": "r²SCAN", "starting_structure": "a guess, made by putting other elements into another crystal's structure, and relaxing or resizing it with learned potentials"}, "values": {"electronic_permittivity": 3.68, "refractive_index": 1.92, "principal_refractive_indices": [1.917, 1.92, 1.92], "birefringence": 0.003, "reflectance_below_the_gap": 0.099, "electronic_polarisability_Å3_per_formula_unit": 38.5, "electronic_permittivity_tensor": [[3.69, 0, 0], [0, 3.68, 0], [0, 0, 3.69]], "born_charges_e": [{"site": "La1", "mean": 3.89, "tensor": [[3.82, 0, 0], [0, 3.67, 0.48], [0, 0.5, 4.17]]}, {"site": "La2", "mean": 3.91, "tensor": [[3.78, 0, 0], [0, 3.71, -0.41], [0, -0.42, 4.22]]}, {"site": "La3", "mean": 3.91, "tensor": [[4.14, 0, 0.46], [0, 3.87, 0], [0.42, 0, 3.72]]}, {"site": "La4", "mean": 3.87, "tensor": [[3.68, -0.37, 0], [-0.39, 4.17, 0], [0, 0, 3.77]]}, {"site": "La5", "mean": 3.9, "tensor": [[3.76, 0.37, 0], [0.44, 4.1, 0], [0, 0, 3.84]]}, {"site": "Y1", "mean": 3.59, "tensor": [[3.9, 0, -0.35], [0, 3.41, 0], [-0.29, 0, 3.47]]}, {"site": "Y2", "mean": 3.76, "tensor": [[3.77, -0.55, 0.4], [-0.45, 3.76, 0.55], [0.5, 0.46, 3.75]]}, {"site": "O1", "mean": -2.56, "tensor": [[-2.43, 0.02, -0.19], [0.08, -2.41, 0.18], [-0.18, 0.15, -2.86]]}, {"site": "O2", "mean": -2.53, "tensor": [[-2.43, -0.07, -0.27], [-0.12, -2.34, -0.21], [-0.24, -0.18, -2.81]]}, {"site": "O3", "mean": -2.58, "tensor": [[-2.86, 0.23, -0.19], [0.26, -2.46, 0.04], [-0.22, 0.08, -2.43]]}, {"site": "O4", "mean": -2.54, "tensor": [[-2.82, -0.28, -0.25], [-0.28, -2.43, 0.02], [-0.29, -0.01, -2.38]]}, {"site": "O5", "mean": -2.58, "tensor": [[-2.42, 0.22, 0.07], [0.18, -2.85, -0.25], [0.02, -0.27, -2.47]]}, {"site": "O6", "mean": -2.49, "tensor": [[-2.36, -0.16, 0.12], [-0.1, -2.73, 0.13], [0.07, 0.2, -2.39]]}]}, "ground_state": {"method": "r²SCAN", "program": "dft", "energy_above_hull_meV_per_atom": 28, "magnetic_order": "none"}, "run_times": {"this_property": ["HSE06 single point (40 atoms, 4 k-points): 39 s on 16 vCPUs (AMD EPYC).", "HSE06 DFPT permittivity and Born charges with their ground state (40 atoms, 4 k-points, further k-points of its own for the field's response): 2.1 min on 16 vCPUs (AMD EPYC).", "Together these used 44 vCPU-minutes."]}}